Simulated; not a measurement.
{"formula": "PdSnS4", "space_group": "P2/m", "property": "band gap", "method": {"name": "HSE06, without phonons or spin–orbit coupling, but for the values that name the coupling", "program": "dft", "known_error": "In our tests on nine compounds of Pd, Pt or Ir without moments, none an oxide, fluoride or chloride, HSE06 missed the measured gap by 0.3 eV on average, either way."}, "notes": ["HSE06's band edges were sought on its k-mesh, at points where the ground state's bands lie at or near their edges, and where its own levels pointed to a narrower gap. So a place that symmetry doesn't fix is usually taken from those bands, and is only rough.", "The change that spin–orbit coupling makes to the gap is from HSE06 made self-consistent with it.", "Coordinates of k are in the reciprocal axes of the conventional cell."], "caution": "The crystal's structure or ground state is in some doubt; see the notes after the results.", "structure": {"cell": {"a": 6.196, "b": 3.61, "c": 5.529, "beta": 90.85}, "sites": [["Pd", "1a", 0, 0, 0], ["Sn", "1e", 0.5, 0.5, 0], ["S", "2m", 0.3192, 0, 0.2558], ["S", "2n", 0.1452, 0.5, 0.7654]], "relaxed_in": "r²SCAN+rVV10", "starting_structure": "a calculated one from the Open Quantum Materials Database"}, "values": {"band_gap_eV": 0.88, "gap_type": "indirect", "valence_top_at": "Γ", "conduction_bottom_at": "zone-boundary point k = (0.5, 0, −0.5)", "least_direct_gap_eV": 1.44, "least_direct_gap_at": "near k = (0.17, 0.21, −0.16)", "band_gap_with_spin_orbit_eV": 0.88, "least_direct_gap_with_spin_orbit_eV": 1.44}, "ground_state": {"method": "r²SCAN+rVV10", "program": "dft", "energy_above_hull_meV_per_atom": 43, "band_gap_eV": 0.47, "band_gap_with_spin_orbit_eV": 0.47, "magnetic_order": "none"}, "notes_on_the_results": {"notes": ["The remaining notes are on the crystal's structure and ground state.", "The crystal's relaxation moved far from the starting structure."]}, "run_times": {"this_property": ["HSE06 single point with band energies, 2 runs (6 atoms): 12 s (45 k-points, bands at 3 k-points) and 16 s (128 k-points, bands at 4 k-points) on 16 vCPUs (AMD EPYC).", "HSE06 single point (6 atoms, 128 k-points): 44 s on 16 vCPUs (AMD EPYC).", "HSE06+SOC single point with band energies (6 atoms, 45 k-points, bands at 3 k-points): 47 s on 16 vCPUs (AMD EPYC).", "Together these used 32 vCPU-minutes."]}}